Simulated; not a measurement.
{"formula": "TaNb2Mn", "space_group": "P4/mmm", "property": "Bader charges", "method": {"name": "r²SCAN, with Bader's analysis of the density", "program": "our DFT code", "known_error": "In our tests on over 100 crystals, our DFT code's and VASP's mean charges of an element differed by 0.01 e in the median, and by about 0.3 e at most, in perchlorates, where our DFT code's match a calculation with all the electrons."}, "notes": ["A Bader charge is not an oxidation state: in a salt it's usually smaller, and in an alloy it also counts how the atoms share the space.", "Our own script averages the atoms' charges, and gives any maximum of the density on a bond between two like atoms of a non-metal or metalloid to those atoms.", "Electrons between the atoms, as in an electride, count as an atom's unless the density has a maximum there.", "The values leave out spin–orbit coupling.", "The remaining notes are on the crystal's structure and ground state.", "r²SCAN can give a metal moments that are too large, or that the real one lacks, and can choose the wrong order."], "structure": {"cell": {"a": 3.234, "c": 6.424}, "sites": [["Ta", "1a", 0, 0, 0], ["Nb", "2h", 0.5, 0.5, 0.259], ["Mn", "1b", 0, 0, 0.5]], "relaxed_in": "r²SCAN", "starting_structure": "a calculated one from the Alexandria database"}, "values": {"mean_charges_e": {"Ta": -0.11, "Nb": 0.27, "Mn": -0.42}, "mean_basin_volumes_Å3": {"Ta": 18.2, "Nb": 16.9, "Mn": 15.3}}, "ground_state": {"method": "r²SCAN", "program": "our DFT code", "energy_above_hull_meV_per_atom": 119, "magnetic_order": "antiferromagnetic"}, "run_times": {"this_property": ["Our DFT code, r²SCAN single point with Bader charges (8 atoms, 676 k-points, spin-polarised): 46 s on 4 vCPUs (Intel Xeon)."]}}